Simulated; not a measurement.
{"material": "amorphous Co₈₂Zr₇B₆P₅", "nominal_atomic_percent": {"B": 6.0, "Co": 82.0, "P": 5.0, "Zr": 7.0}, "how_its_cells_were_made": "The learned potential PET-OMat-S 1.0 cooled 4 melts of about 100 atoms (starting temperature 2600 to 2800 K) at 72 to 77 K/ps, with its pressure corrected to DFT's, to 45% of their starting temperature, and then to 300 K in a few ps. VASP, in r²SCAN at one k-point, with collinear spin from a ferromagnetic start, then relaxed each glass's atoms and volume at 0 K. So fast a quench leaves more disorder than a real glass has, and the composition may really crystallise or unmix.", "cell": "Number 4 of 4. One cell's values scatter about the glass's.", "atoms_in_the_cell": {"B": 6, "Co": 83, "P": 5, "Zr": 7}, "structure": {"method": "A learned potential's quench, relaxed in r²SCAN by VASP.", "cubic_cell_side_angstrom": 10.464, "positions_angstrom": {"B": [[1.04, 3.16, 0.16], [9.29, 3.26, 8.46], [3.8, 4.95, 0.22], [7.93, 8.94, 9.21], [3.92, 10.34, 9.45], [0.48, 4.38, 6.15]], "Co": [[7.11, 7.2, 1.95], [9.15, 10.43, 2.81], [1.02, 9.67, 2.35], [2.98, 7.58, 6.93], [4.04, 6.45, 9.16], [0.11, 6.34, 9.37], [0.37, 0.14, 7.87], [3.1, 2.03, 3.04], [9.43, 0.87, 5.51], [0.98, 3.38, 2.23], [5.08, 0.66, 2.96], [6.09, 10.0, 9.56], [5.45, 9.02, 1.67], [7.74, 3.4, 1.92], [4.59, 0.58, 7.72], [8.02, 9.09, 0.78], [10.02, 8.81, 9.6], [7.35, 5.17, 0.51], [1.81, 5.82, 7.59], [4.9, 1.22, 5.23], [9.2, 7.5, 5.82], [1.02, 6.57, 5.28], [2.03, 7.63, 9.27], [9.95, 5.77, 7.14], [0.29, 2.44, 7.09], [4.44, 2.77, 7.3], [8.64, 1.54, 7.58], [0.63, 4.14, 8.75], [6.19, 6.53, 7.95], [1.63, 4.14, 4.41], [3.06, 6.79, 1.11], [8.91, 6.88, 0.35], [6.6, 1.69, 8.51], [9.76, 4.37, 0.46], [7.54, 5.72, 6.3], [0.72, 5.64, 2.59], [8.74, 3.77, 6.55], [8.0, 2.86, 10.0], [4.14, 8.58, 10.24], [8.21, 9.4, 4.97], [8.48, 5.06, 8.86], [4.79, 1.83, 9.93], [5.65, 5.07, 4.92], [6.98, 8.32, 6.61], [0.8, 7.61, 0.9], [3.77, 0.48, 1.0], [6.37, 5.15, 2.77], [2.52, 9.62, 7.97], [8.87, 9.56, 7.34], [0.46, 7.97, 7.52], [3.05, 10.09, 3.68], [8.78, 5.4, 2.49], [3.1, 3.07, 0.72], [6.69, 0.2, 6.58], [6.51, 7.59, 9.93], [7.14, 1.01, 4.26], [1.48, 1.35, 1.07], [4.9, 8.6, 7.98], [6.59, 2.63, 6.17], [2.03, 7.54, 3.17], [8.51, 7.32, 8.21], [7.73, 3.81, 4.35], [5.44, 3.5, 1.1], [1.78, 9.78, 10.29], [4.0, 3.46, 5.12], [8.5, 0.36, 9.58], [5.69, 9.24, 4.44], [5.65, 2.89, 3.52], [4.02, 9.65, 6.01], [7.16, 7.04, 4.33], [3.12, 4.2, 8.96], [3.21, 5.82, 5.1], [4.3, 5.24, 7.06], [10.3, 1.93, 9.51], [10.17, 2.98, 4.79], [2.3, 3.75, 6.77], [5.25, 6.2, 0.87], [0.77, 1.29, 3.45], [1.66, 5.14, 0.34], [9.58, 1.95, 1.26], [5.16, 7.19, 5.84], [4.85, 7.09, 3.26], [9.64, 5.34, 4.66]], "P": [[2.94, 8.91, 1.64], [8.86, 2.08, 3.32], [3.35, 8.04, 4.74], [7.29, 9.28, 2.91], [10.08, 10.32, 0.76]], "Zr": [[0.77, 9.31, 5.26], [9.62, 7.84, 3.03], [6.89, 1.04, 1.22], [2.26, 1.41, 5.7], [5.84, 4.25, 9.02], [2.34, 1.75, 8.91], [3.54, 4.77, 2.71]]}}, "density": {"method": "The volume that VASP's r²SCAN gave after the learned potential's quench.", "known_error": "Against 31 measured amorphous metals it was 3% high on average, and its root-mean-square error in a change was 9%.", "g_per_cm3": 8.33}}